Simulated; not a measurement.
{"property": "adsorption energy", "adsorbate": "Hf(NEtMe)4", "adsorbate_name": "tetrakis(ethylmethylamido)hafnium", "adsorbate_formula": "C12H32HfN4", "surface": "bare Ta(110)", "series": ["Adsorption of compounds of Hf on bare Ta(110), changing the ligands", "Adsorption of Hf(NEtMe)4 on the close-packed faces of bare metals, changing the metal"], "definition": "The energy of the slab with one adsorbate, less those of the relaxed clean slab and the free adsorbate, so that a negative one means binding. It has no zero-point, thermal or spin–orbit term.", "method": "Plane-wave PAW DFT in our DFT code, with a dipole correction and Gaussian smearing of 0.2 eV, extrapolated to none. r²SCAN+rVV10 relaxed the slabs at a cutoff of 570 eV with a shifted 3×3 mesh. rev-vdW-DF2 and vdW-DF2 each relaxed the lowest structure and its references again, with no search of its own (so a looser form may be lower in it) and with the slab scaled to its own lattice, at 510 eV (570 for vdW-DF2). VASP 6.6.1 repeated the main single points at 600 eV, from two starts of the spins and with a free moment. Its slabs had real-space projectors, and each of their starts began with a rough run in RPBE. The free adsorbate is in a box, at Γ with 0.01 eV of smearing, relaxed from a conformer that the learned potential OrbMol chose. Our DFT code's cutoffs are the middle of a smooth edge, and its single points have its search for lower electronic states. The slab's runs have no spin.", "slab": "The slab was cut from the bulk crystal, with 4 atomic layers. The lowest 2 are held at the bulk's places. Its cell has 64 Ta, and one adsorbate on one side, which is 0.81 per nm².", "search": "The learned potential PET-MAD with D3 and another learned potential proposed poses from 240 starts and 48 further moves. DFT took a few steps in 9 trials, and went on to relax 3. The search was for the whole molecule, and didn't look for its reactions, whose products may lie much lower. Starts were put in contact, so a barrier may lie between the gas and a structure here.", "known_errors": "Against 16 measured energies of NH₃ and small organic molecules on Cu, Ag, Au and Pt, r²SCAN+rVV10 failed our check. It missed them by 0.22 eV on average (31% of their mean), always binding too strongly, and changes between like cases by 0.22 eV (42%). The other methods' errors in the energies were 11% in rev-vdW-DF2, 34% in vdW-DF2 and 55% in RPBE (4 cases). None of those adsorbates had Hf. Against the RPA on its own structures, on Cu, Ru, Mo and TiN, r²SCAN+rVV10 bound molecules more strongly by 0.42 eV on average (44%, in 38 cases), and atoms and radicals by 0.45 eV (12%, in 17). rev-vdW-DF2 did so by 21% and 13%. In 70 random cases, two searches that were at least as thorough as this one differed by over 0.05 eV in five (by up to 1.2 eV, or about 50%), and in a sixth only one of them found a minimum with the molecule whole. So a lower structure is missed in a few per cent or more. In 25 cases, 1.3 to 2 times the area moved the energy by 0.02 eV on average (1%), and 0.19 at most. On ten metallic faces two more held layers moved CO's and O's energies by 0.06 eV on average (2%), and by 0.13 at most.", "adsorption_energy_eV": {"r²SCAN+rVV10": -3.45, "rev-vdW-DF2": -2.81, "vdW-DF2": -1.42, "r²SCAN+rVV10 in VASP": -3.49}, "agreement": "The 3 functionals agree on the sign. They span 2.03 eV, or 59% of r²SCAN+rVV10's value.", "log10_of_the_desorption_rate_per_s": {"about": "Only an estimate, which takes the binding energy for the barrier. Its prefactor of 1e16 per second is assumed, and could be off by two or three powers of ten. Each 0.1 eV of error in the energy is about another, and r²SCAN+rVV10 mostly binds too strongly, so the true rate is probably higher, and may lie outside the range. A reaction may come first.", "150 °C": {"r²SCAN+rVV10": -25, "range_over_the_functionals": [-25, -1]}, "300 °C": {"r²SCAN+rVV10": -14, "range_over_the_functionals": [-14, 4]}}, "in_r²SCAN+rVV10": {"geometry": {"about": "A bond here is a distance within 0.4 Å of the sum of two covalent radii, or 0.3 Å with H.", "binding": "3 of its N are each bonded to 1 Ta of the surface; 2 of its H are each bonded to 1 Ta of the surface; 1 of its C is bonded to 1 Ta of the surface.", "bonds_to_the_surface": {"adsorbate N (which had bonds to 2 C and 1 Hf) to surface Ta": {"ang": [2.26, 2.31, 2.38], "bond_index_ICOBI": [0.46, 0.43, 0.34]}, "adsorbate H (which had bonds to 1 C) to surface Ta": {"ang": [2.27, 2.31], "bond_index_ICOBI": [0.05, 0.05]}, "adsorbate C (which had bonds to 1 C, 2 H and 1 N) to surface Ta": {"ang": [2.8], "bond_index_ICOBI": [0.07]}}, "height_of_its_lowest_N_over_the_outermost_Ta_ang": 2.34, "its_most_changed_bonds_free_and_adsorbed_ang": {"Hf–N": [[2.038, 2.188], [2.047, 2.182], [2.032, 2.161], [2.05, 2.093]], "C–N": [[1.448, 1.495], [1.45, 1.49], [1.451, 1.476], [1.451, 1.474]], "C–H": [[1.095, 1.126], [1.098, 1.123], [1.103, 1.091], [1.103, 1.092]]}, "largest_move_in_the_slab_but_for_H_ang": {"Ta": 0.34}, "shortest_distance_to_its_periodic_images_ang": 2.87}, "parts_of_the_energy_eV": {"straining_the_slab": 0.77, "straining_the_adsorbate": 1.87, "between_its_periodic_images_without_the_slab": -0.07, "joining_the_two_in_those_shapes": -6.02}, "rVV10's_term_within_the_whole_eV": -1.46, "bader_charges_e": {"net_on_the_adsorbate's_atoms": -0.69, "at_its_closest_bonds_before_and_after": {"adsorbate N (which had bonds to 2 C and 1 Hf)": [-1.27, -1.27], "adsorbate H (which had bonds to 1 C)": [-0.02, -0.06], "adsorbate C (which had bonds to 1 C, 2 H and 1 N)": [0.42, 0.28], "surface Ta": [-0.13, 0.27]}}, "dipole_of_the_free_adsorbate_debye": 0.35, "work_function_clean_and_covered_eV": [4.98, 3.0], "d_band_centre_of_the_clean_site_from_the_fermi_level_eV": {"Ta": 1.24}, "other_relaxed_structures": [{"binding": "3 of its N are each bonded to 1 Ta of the surface; 1 of its H is bonded to 1 Ta of the surface.", "closest_bonds": ["adsorbate N (which had bonds to 2 C and 1 Hf) to surface Ta, 2.26 Å", "adsorbate N (which had bonds to 2 C and 1 Hf) to surface Ta, 2.33 Å"], "energy_from_the_same_zero_eV": -3.25}], "structure": {"about": "In Å, from the slab's nearest atom, with z along the outward normal.", "cell_ang": [[11.41, 0.0, 0.0], [-3.803, 10.757, 0.0], [0.0, 0.0, 31.0]], "adsorbate": ["Hf -1.75 -0.76 2.49", "C -3.41 2.38 3.80", "C -3.42 1.96 2.34", "N -3.47 0.51 2.04", "C -4.79 0.04 2.44", "H -4.35 2.13 4.31", "H -2.59 1.90 4.33", "H -3.29 3.46 3.85", "H -2.54 2.39 1.84", "H -4.34 2.43 1.88", "H -4.93 -1.02 2.21", "H -5.01 0.19 3.50", "H -5.59 0.62 1.91", "C 2.57 -0.24 3.20", "C 1.22 -0.85 2.87", "N 0.23 0.08 2.25", "C 0.29 1.42 2.85", "H 2.51 0.48 4.02", "H 3.00 0.28 2.34", "H 3.26 -1.04 3.49", "H 1.39 -1.67 2.16", "H 0.80 -1.30 3.78", "H 0.24 1.39 3.95", "H -0.54 2.03 2.49", "H 1.20 1.95 2.55", "C -1.07 0.93 6.52", "C -0.75 -0.31 5.68", "N -1.65 -0.57 4.58", "C -2.95 -0.99 5.07", "H -2.08 0.88 6.94", "H -1.00 1.84 5.92", "H -0.37 1.01 7.35", "H 0.27 -0.20 5.30", "H -0.73 -1.19 6.35", "H -3.61 -1.32 4.26", "H -3.49 -0.19 5.59", "H -2.87 -1.84 5.76", "C -0.90 -3.94 4.31", "C -0.92 -3.77 2.80", "N -2.01 -2.91 2.24", "C -3.29 -3.48 2.69", "H 0.01 -4.48 4.59", "H -1.75 -4.52 4.68", "H -0.89 -2.97 4.82", "H -1.00 -4.77 2.33", "H 0.03 -3.36 2.46", "H -3.43 -3.42 3.77", "H -3.36 -4.54 2.40", "H -4.14 -2.97 2.21"], "nearest_atoms_of_the_slab": ["Ta 0.00 0.00 0.00", "Ta -3.81 2.88 -0.28", "Ta -1.87 -2.60 -0.04", "Ta -5.80 0.06 -0.32", "Ta -2.83 0.04 -0.20", "Ta -4.73 -2.65 -0.38", "Ta 2.90 0.07 -0.38", "Ta -0.92 -5.34 -0.36", "Ta 0.98 -2.63 -0.40", "Ta -0.88 2.72 -0.39", "Ta -3.81 -5.33 -0.38", "Ta 1.92 2.77 -0.38", "Ta -6.65 2.77 -0.33", "Ta 3.85 -2.65 -0.34", "Ta -1.86 5.42 -0.34"]}}, "as_the_other_functionals_relaxed_it": {"rev-vdW-DF2": {"lattice_longer_by_percent": 0.2, "binding": "3 of its N are each bonded to 1 Ta of the surface; 1 of its H is bonded to 1 Ta of the surface.", "bond_from_its_N_to_Ta_ang": 2.29}, "vdW-DF2": {"lattice_longer_by_percent": 2.7, "binding": "3 of its N are each bonded to 1 Ta of the surface.", "bond_from_its_N_to_Ta_ang": 2.4}}, "orbital_levels_from_the_vacuum_eV": {"about": "An empty level within 1.2 eV of the vacuum is left out.", "r²SCAN+rVV10": {"free_adsorbate": {"highest_filled": -4.68}}}, "runs_below": "They are those on the slab with its adsorbate, and any that ran out of memory. The references' had like inputs, and are left out with their warnings. The first steps were stopped after six on purpose, which our DFT code can call a failure.", "run_times": ["relaxations with a learned potential, and not DFT (113 atoms): 57 s on one shared H100.", "search for poses with the learned potential PET-MAD-S 1.6.0 and D3 (113 atoms): 2,087 s on 16 vCPUs (AMD EPYC).", "run in our DFT code that needed more memory, 13 runs: 156 to 841 s each on 8 vCPUs (AMD EPYC, Intel Xeon).", "r²SCAN+rVV10 first steps from several poses in our DFT code, 3 runs (113 atoms): 1,995 to 4,235 s each on 16 vCPUs (AMD EPYC, Intel Xeon).", "r²SCAN+rVV10 relaxation in our DFT code, 3 runs (113 atoms): 1,497 to 4,769 s each on 16 vCPUs (AMD EPYC, Intel Xeon).", "run in our DFT code that needed more memory: 639 s on 16 vCPUs (AMD EPYC).", "r²SCAN+rVV10 single point in our DFT code (113 atoms): 696 s on 32 vCPUs (AMD EPYC).", "r²SCAN+rVV10 single point in our DFT code (113 atoms): 1,734 s on 16 vCPUs (Intel Xeon).", "rev-vdW-DF2 relaxation in our DFT code (113 atoms): 1,140 s on 16 vCPUs (AMD EPYC).", "rev-vdW-DF2 single point in our DFT code (113 atoms): 173 s on 16 vCPUs (AMD EPYC).", "vdW-DF2 relaxation in our DFT code (113 atoms): 1,273 s on 16 vCPUs (Intel Xeon).", "vdW-DF2 single point in our DFT code (113 atoms): 279 s on 16 vCPUs (AMD EPYC)."]}